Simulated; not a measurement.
{"title": "A matched pair for the selective deposition of HfO₂: HfCl₄, with Si(nPr)(OMe)₃ as the inhibitor, on Cu(111) and on SiO₂", "precursor": "HfCl₄ [hafnium tetrachloride]", "inhibitor": "Si(nPr)(OMe)₃ [trimethoxy(propyl)silane]", "co-reactant": "H₂O [water]", "series": ["Selective deposition: HfCl₄ [hafnium tetrachloride], after Si(nPr)(OMe)₃ [trimethoxy(propyl)silane], on two surfaces. The first is each member in turn, and the second is amorphous SiO₂ with 4.1 OH per nm²", "Selective deposition: each precursor, after Si(nPr)(OMe)₃ [trimethoxy(propyl)silane], on two surfaces. The first is bare Cu(111), and the second is amorphous SiO₂ with 4.1 OH per nm²", "Selective deposition: HfCl₄ [hafnium tetrachloride], after each inhibitor, on two surfaces. The first is bare Cu(111), and the second is amorphous SiO₂ with 4.1 OH per nm²", "Selective deposition: HfCl₄ [hafnium tetrachloride], after Si(nPr)(OMe)₃ [trimethoxy(propyl)silane], on two surfaces. The first is bare Cu(111), and the second is each member in turn"], "method": "Plane-wave PAW DFT, on periodic slabs. Learned potentials quenched any glass and proposed the poses and paths, and r²SCAN+rVV10 refined the lowest, so it gives the structures, bond lengths and charges. The other functionals' energies are single points on those structures, with hybrids only where the slab has a gap. A lower pose or path may exist, and only a few sorts of first reaction were searched. On a layer those were up to three sorts at what is left of the surface, and one attack on the inhibitor.", "known_errors": "Such calculations failed our test of whether they predict a measured selectivity. A kinetic rule, which we fixed beforehand, turned their energies into a call of growth on one surface, on the other, or with no selectivity. It was right for 22 of 50 published cases (44%), where always saying “no selectivity” is right for 25. Of the 25 selective cases it got 6 and had 3 backwards, and it called 9 of the other 25 selective. Where all the functionals agreed it was right for 19 of 38. On 24 further cases it got 11, as does that same guess. This tests the slabs, the energies and that rule together, and says nothing of any one energy's accuracy. The simpler comparisons of rates that are given here weren't tested themselves, and neither they nor the methods' agreement should be read as a forecast of whether or where a film grows. Each surface is one small, ideal patch, which is taken to stay as it is. A rate is that of the most reactive site that was found, however scarce, so a face with few such sites can seem as reactive as one with many. Steps, grain boundaries, dirt, later reactions, the precursor's decomposition in the gas and the growth of nuclei are left out, so a ratio of first steps' rates isn't a film's selectivity. This method's transition states missed our check against measurements: r²SCAN+rVV10 put 18 of 19, mostly of small molecules on silicon and metals, lower against the gas than experiments do, and was off by 0.38 eV on average (76% of their mean size, or 3.7 decades in a rate at 250 °C), and rev-vdW-DF2 by 0.30 eV (59%). A second check judged r²SCAN+rVV10's mean errors by pass marks that we fixed beforehand. Its measurements are mostly of small molecules, and its desorptions mostly of weakly bound ones, near 200 K. The 55 free-energy barriers to desorption from metals were 22% off, mostly too high, which passes, but is no better than guessing one value for all (rev-vdW-DF2 was 30% off, mostly too low, and misses). Without Au and Ag r²SCAN+rVV10's error is 32%, which would miss. The 31 on bare oxides and graphite were 18% off, which passes (rev-vdW-DF2 was 29% off, and misses). The 20 prefactors of desorption were 1.5 decades off, mostly too high, which only just passes, but is no better than guessing one value for all. The 16 free-energy barriers to a first reaction on metals were 26% off, mostly too low, which misses (rev-vdW-DF2 was 26% off, mostly too low, and misses). The 14 free-energy barriers to a layer's decomposition on metals were 51% off, mostly too high, which misses, and is no better than guessing one value for all (rev-vdW-DF2 was 50% off, and misses). The worst was four times too high, in a perfect layer that left its fragments no free site, and 3 more layers gave no value. The 10 chances that a precursor reacts at a collision were 4.2 decades off, too high in 8, which misses, and is no better than guessing one value for all (rev-vdW-DF2 was 4.0 decades off, too high in 8, and misses). About half of those references are our estimates from the dose that saturates a face, whereas the calculation is for its best site. The 12 chances that H₂ or CH₄ reacts at a collision with a metal were 1.6 decades off, too high in 12, which passes (rev-vdW-DF2 was 1.0 decades off, too high in 10, and passes). The 43 full layers' densities were 27% off, which misses. On metals the outcome was right for 42 of 43 molecules that react on heating, and 18 of 27 that leave whole, which misses. Another 5 of its slowest cases hadn't ended. No rate was checked for a precursor of Mo, Ru or Hf, on a native oxide, or for any precursor on a layer. The SiO₂ slab isn't in its lowest form. The values here count from the slab as it was prepared, unless they say otherwise.", "definitions": "Energies are electronic ones, in eV, with no zero-point term. A binding energy, a top and a reaction energy count from the surface and the molecule apart, and are negative where they lie lower. A reaction's top is its highest saddle, or what stands in for one, and its products may lie higher still. Its barrier is that top above the whole molecule's bound state, as it's given. No barrier was searched between that state and the gas or a path's start, so the desorption barrier is taken as the binding's size. A reaction's values are those of the site where its path was followed, and its product may lie lower at another. A table of the fastest reaction's rates takes each method's own fastest at each temperature. But on a layer each reaction's way in from the gas was followed too, and gives the top where it's the harder step. A layer's loss counts from the intact layer, with any co-reactant apart. It's that of one of the better-held molecules, so a weaker one may go sooner, and the last ones later. A method that has no value for it is given r²SCAN+rVV10's in the fates. Those and the uptakes are a freshly dosed layer's, before any co-reactant. A star marks what is bound to the surface, and ·H a molecule or ligand that has taken up a hydrogen.", "rates": {"about": "Rates are by transition-state theory, from each named method's energies on r²SCAN+rVV10's structures, with a value for each temperature. The spread is the range of the methods' logarithms. rev-vdW-DF2 and optB88-vdW are close kin, so their agreement shows little. Gases are ideal, with their translation, rigid rotation, symmetry number and spin. Calculated vibrations are r²SCAN+rVV10's harmonic ones, of the whole molecule and of the surface's light atoms that it engages. A small imaginary one counts as real, and any under 50 cm⁻¹ is raised to that. Vibrations from the clean face are r²SCAN+rVV10's harmonic ones for the same sort of state without the inhibitor, so they leave out any entropy that crowding takes. Estimated vibrations come from a rule of ours, which turns a gas's rigid motions into soft vibrations and is fitted to calculated ones, so their prefactors are only typical ones. On 919 calculated states, most of them outside that fit, it misses the free energy's thermal part by 12% on average (about 13-fold in a rate at 280 °C), and by far more with bulky ligands, so it's shifted to match a like calculated state where there is one. Every site is taken to cover 0.2 nm², to match the calculated one, to ignore its neighbours and to trap each molecule that strikes it while it's empty. Desorption follows from that by detailed balance. “At once” marks a constant over kT/h, about 10¹³ s⁻¹, where this theory fails and no spread is given. A reaction's rate is how fast an unreacted site is converted for good, if that were its only reaction. A product can fall back until its by-product leaves, or until a further step uses it up, which is assumed to take a second. Only the time that a site spends unreacted is counted, so a rate can exceed that step's. A layer's group that leaves as a molecule counts as lost only once it's in the gas. An H atom that splits off an arriving molecule on a metal is assumed not to return. The rate includes the wait for a molecule, so it can't exceed the collisions, and methods that all reach that limit may still differ on the barrier. Tunnelling, other conformers and a weakly bound molecule's free gliding are left out, so the spread isn't the whole error. These are single steps on an ideal face, and not rates of growth.", "celsius": [150, 250, 350], "pressures_Pa": {"precursor": 10, "inhibitor": 100, "co-reactant": 100}}, "surfaces": {"Cu(111)": {"is": "bare Cu(111)", "work_function_eV": {"r²SCAN+rVV10": 4.93}}, "SiO₂": {"is": "amorphous SiO₂ with 4.1 OH per nm²", "note": "This is one patch of 1.5 nm² of one glass, whose sites differ from each other and from other patches'. It has strained small rings, and hollows about 5 Å deep.", "slab's_band_edges_from_the_vacuum_eV": {"r²SCAN+rVV10": {"highest_filled": -8.15, "lowest_empty": -1.93}, "HSE06-D3(BJ)": {"highest_filled": -9.09, "lowest_empty": -1.75}}}}, "precursor_on_the_clean_surfaces": {"Cu(111)": {"cell": "0.88 nm², 64 atoms before the gas, 4×4 k-points and 510 eV", "whole_molecule": {"held_by": "4 bonds between its Hf and the face's Cu and 3 bonds between its Cl and the face's Cu", "shortest_distances_Å": {"its Hf to the face's Cu": 2.51, "its Cl to the face's Cu": 2.43}, "its_most_stretched_bond": "Hf–Cl, by 8%", "bader_charge_of_the_bound_molecule_e": -0.3, "binding_energy_eV": {"r²SCAN+rVV10": -1.24, "rev-vdW-DF2": -0.72, "optB88-vdW": -0.78, "spread": "0.52 eV (42%)"}, "vibrations": "calculated", "desorption": {"log10_prefactor_per_second_at_250_C": 16.5, "log10_rate_constant_per_second": {"r²SCAN+rVV10": [3.0, 5.6, 7.4], "rev-vdW-DF2": [9.2, 10.6, 11.6], "optB88-vdW": [8.5, 10.1, 11.1], "spread": [6.2, 5.0, 4.2]}}}, "fastest_reaction_by_r²SCAN+rVV10_at_250_C": {"equation": "HfCl₄ → HfCl₃* + Cl*", "doubts": ["Some of these results are doubtful; see the notes after them."], "sort": "scission of its Hf–Cl bond", "lengths_at_its_top_Å": {"Hf–Cl, parting": 2.95}, "bader_charge_of_the_gas's_atoms_at_its_end_e": -0.21, "barrier_eV": {"r²SCAN+rVV10": 0.13, "rev-vdW-DF2": 0.08, "optB88-vdW": 0.08, "spread": "0.05 eV (38%)"}, "top_eV": {"r²SCAN+rVV10": -1.11, "rev-vdW-DF2": -0.64, "optB88-vdW": -0.7, "spread": "0.47 eV (42%)"}, "reaction_energy_eV": {"r²SCAN+rVV10": -1.19, "rev-vdW-DF2": -0.71, "optB88-vdW": -0.77, "spread": "0.48 eV (40%)"}, "vibrations": "calculated", "log10_prefactor_per_second_at_250_C": 12.8, "notes_on_the_results": {"doubts": ["By r²SCAN+rVV10 at 250 °C its product mostly falls back, so its rate rests on the assumed further step, and would be higher if that is quicker, as when its parts move apart on the metal or one of them desorbs."]}}, "log10_rate_of_the_fastest_reaction_per_site_per_second": {"r²SCAN+rVV10": [0.0, -1.4, -3.1], "rev-vdW-DF2": [-4.6, -6.1, -7.0], "optB88-vdW": [-3.9, -5.5, -6.5], "spread": [4.6, 4.7, 3.9]}}, "SiO₂": {"cell": "1.45 nm², 101 atoms before the gas, 1×1 k-points and 540 eV", "whole_molecule": {"held_by": "2 bonds between its Hf and the face's O and 2 hydrogen bonds between its Cl and the face's H", "shortest_distances_Å": {"its Hf to the face's O": 2.32, "its Cl to the face's H": 2.36}, "its_most_stretched_bond": "Hf–Cl, by 6%", "bader_charge_of_the_bound_molecule_e": -0.04, "binding_energy_eV": {"r²SCAN+rVV10": -1.32, "rev-vdW-DF2": -1.03, "optB88-vdW": -1.28, "HSE06-D3(BJ)": -1.36, "ωB97M-V": -1.44, "spread": "0.41 eV (31%)"}, "vibrations": "calculated", "desorption": {"log10_prefactor_per_second_at_250_C": 17.4, "log10_rate_constant_per_second": {"r²SCAN+rVV10": [3.0, 5.7, 7.6], "rev-vdW-DF2": [6.4, 8.5, 9.9], "optB88-vdW": [3.5, 6.2, 8.0], "HSE06-D3(BJ)": [2.5, 5.4, 7.3], "ωB97M-V": [1.6, 4.6, 6.7], "spread": [4.8, 3.9, 3.2]}}}, "fastest_reaction_by_r²SCAN+rVV10_at_250_C": {"equation": "O–H* + HfCl₄ → O–HfCl₃* + HCl", "sort": "exchange of its Cl with the face's O–H", "lengths_at_its_top_Å": {"O–H, parting": 1.39, "H–Cl, forming": 1.43, "Hf–O, forming": 2.1}, "barrier_eV": {"r²SCAN+rVV10": 0.59, "rev-vdW-DF2": 0.57, "optB88-vdW": 0.59, "HSE06-D3(BJ)": 0.63, "ωB97M-V": 0.72, "spread": "0.15 eV (25%)"}, "top_eV": {"r²SCAN+rVV10": -0.73, "rev-vdW-DF2": -0.47, "optB88-vdW": -0.69, "HSE06-D3(BJ)": -0.73, "ωB97M-V": -0.72, "spread": "0.26 eV (36%)"}, "reaction_energy_with_the_by_product_in_the_gas_eV": {"r²SCAN+rVV10": -0.56, "rev-vdW-DF2": -0.43, "optB88-vdW": -0.59, "HSE06-D3(BJ)": -0.66, "ωB97M-V": -0.67, "spread": "0.24 eV (43%)"}, "desorption_barrier_of_the_by_product_eV": {"r²SCAN+rVV10": 0.5, "rev-vdW-DF2": 0.4, "optB88-vdW": 0.49, "HSE06-D3(BJ)": 0.43, "ωB97M-V": 0.49, "spread": "0.10 eV (20%)"}, "vibrations": "calculated", "log10_prefactor_per_second_at_250_C": 12.5}, "log10_rate_of_the_fastest_reaction_per_site_per_second": {"r²SCAN+rVV10": [4.2, 4.1, 4.0], "rev-vdW-DF2": [4.1, 3.7, 3.1], "optB88-vdW": [4.2, 4.1, 4.0], "HSE06-D3(BJ)": [4.2, 4.1, 4.0], "ωB97M-V": [4.1, 4.1, 4.0], "spread": [0.1, 0.4, 0.9]}}}, "inhibitor_on_the_clean_surfaces": {"Cu(111)": {"cell": "1.48 nm², 108 atoms before the gas, 3×3 k-points and 540 eV", "whole_molecule": {"held_by": "no bond or hydrogen bond, going by distances", "shortest_distances_Å": {"its O to the face's Cu": 2.24}, "bader_charge_of_the_bound_molecule_e": -0.05, "binding_energy_eV": {"r²SCAN+rVV10": -1.28, "rev-vdW-DF2": -0.89, "optB88-vdW": -1.09, "spread": "0.39 eV (30%)"}, "vibrations": "calculated", "desorption": {"log10_prefactor_per_second_at_250_C": 18.7, "log10_rate_constant_per_second": {"r²SCAN+rVV10": [4.3, 7.1, 8.9], "rev-vdW-DF2": [9.0, 10.9, 12.1], "optB88-vdW": [6.6, 8.9, 10.5], "spread": [4.7, 3.8, 3.2]}}}, "fastest_reaction_by_r²SCAN+rVV10_at_250_C": {"equation": "Si(nPr)(OMe)₃ → C₆H₁₅O₃Si* + H*, by C–H scission", "doubts": ["Some of these results are doubtful; see the notes after them."], "sort": "scission of one of its C–H bonds", "lengths_at_its_top_Å": {"C–H, parting": 1.71}, "bader_charge_of_the_gas's_atoms_at_its_end_e": -0.66, "barrier_eV": {"r²SCAN+rVV10": 1.35, "rev-vdW-DF2": 1.44, "optB88-vdW": 1.56, "spread": "0.21 eV (16%)"}, "top_eV": {"r²SCAN+rVV10": 0.07, "rev-vdW-DF2": 0.55, "optB88-vdW": 0.47, "spread": "0.48 eV"}, "reaction_energy_eV": {"r²SCAN+rVV10": -0.72, "rev-vdW-DF2": -0.12, "optB88-vdW": -0.22, "spread": "0.60 eV (83%)"}, "vibrations": "calculated and estimated", "log10_prefactor_per_second_at_250_C": 12.2, "notes_on_the_results": {"doubts": ["By r²SCAN+rVV10 at 250 °C its H could return within a second, so its rate holds only if that H is carried off.", "Its reaction energy is that of a lower form of the product, to which no way was calculated."]}}, "log10_rate_of_the_fastest_reaction_per_site_per_second": {"r²SCAN+rVV10": [-2.1, -1.2, -1.2], "rev-vdW-DF2": [-6.8, -5.8, -5.1], "optB88-vdW": [-5.9, -5.1, -4.5], "spread": [4.7, 4.6, 3.9]}, "other_reactions": [{"equation": "Si(nPr)(OMe)₃ → Si(nPr)(OMe)₂* + OMe*", "doubts": ["Some of these results are doubtful; see the notes after them."], "r²SCAN+rVV10": {"top_eV": -0.12, "reaction_energy_eV": -0.55}, "notes_on_the_results": {"doubts": ["At 250 °C its product mostly falls back.", "Its reaction energy is that of a lower form of the product, to which no way was calculated."]}}]}, "SiO₂": {"cell": "1.45 nm², 101 atoms before the gas, 1×1 k-points and 540 eV", "whole_molecule": {"held_by": "2 hydrogen bonds between its O and the face's H", "shortest_distances_Å": {"its O to the face's H": 1.68}, "bader_charge_of_the_bound_molecule_e": 0.07, "binding_energy_eV": {"r²SCAN+rVV10": -1.42, "rev-vdW-DF2": -1.36, "optB88-vdW": -1.7, "HSE06-D3(BJ)": -1.54, "ωB97M-V": -1.47, "spread": "0.34 eV (24%)"}, "vibrations": "calculated", "desorption": {"log10_prefactor_per_second_at_250_C": 20.5, "log10_rate_constant_per_second": {"r²SCAN+rVV10": [4.8, 7.8, 9.9], "rev-vdW-DF2": [5.6, 8.5, 10.4], "optB88-vdW": [1.5, 5.2, 7.6], "HSE06-D3(BJ)": [3.4, 6.7, 8.9], "ωB97M-V": [4.3, 7.4, 9.5], "spread": [4.1, 3.3, 2.8]}}}, "fastest_reaction_by_r²SCAN+rVV10_at_250_C": {"equation": "O–H* + Si(nPr)(OMe)₃ → O–Si(nPr)(OMe)₂* + MeOH", "sort": "exchange of its OMe with the face's O–H", "lengths_at_its_top_Å": {"O–H, parting": 1.36, "Si–O, parting": 1.78, "H–O, forming": 1.08, "Si–O, forming": 2.09}, "barrier_eV": {"r²SCAN+rVV10": 1.37, "rev-vdW-DF2": 1.32, "optB88-vdW": 1.45, "HSE06-D3(BJ)": 1.47, "ωB97M-V": 1.46, "spread": "0.15 eV (11%)"}, "top_eV": {"r²SCAN+rVV10": -0.06, "rev-vdW-DF2": -0.04, "optB88-vdW": -0.26, "HSE06-D3(BJ)": -0.07, "ωB97M-V": -0.01, "spread": "0.25 eV"}, "reaction_energy_with_the_by_product_in_the_gas_eV": {"r²SCAN+rVV10": -0.9, "rev-vdW-DF2": -0.85, "optB88-vdW": -1.02, "HSE06-D3(BJ)": -1.0, "ωB97M-V": -0.91, "spread": "0.17 eV (19%)"}, "desorption_barrier_of_the_by_product_eV": {"r²SCAN+rVV10": 0.4, "rev-vdW-DF2": 0.32, "optB88-vdW": 0.43, "HSE06-D3(BJ)": 0.33, "ωB97M-V": 0.39, "spread": "0.11 eV (27%)"}, "vibrations": "calculated", "log10_prefactor_per_second_at_250_C": 12.0}, "log10_rate_of_the_fastest_reaction_per_site_per_second": {"r²SCAN+rVV10": [-3.7, -3.2, -3.2], "rev-vdW-DF2": [-3.4, -3.3, -3.3], "optB88-vdW": [-4.5, -1.6, -1.6], "HSE06-D3(BJ)": [-4.8, -3.0, -3.1], "ωB97M-V": [-4.7, -3.6, -3.6], "spread": [1.4, 2.0, 2.0]}}}, "inhibitor_layers": {"Cu(111)": {"form": "a layer of SiC₆H₁₅O₃ from Si(nPr)(OMe)₃, held by C–Cu and O–Cu bonds (Si(nPr)(OMe)₃ → SiC₆H₁₅O₃* + ½ H₂)", "molecules_in_the_cell": 3, "molecules_per_nm2": 2.0, "height_Å": 6.2, "bonds_to_the_face": {"C–Cu": {"for_each_molecule": 1.0, "mean_Å": 2.05}}, "share_of_the_face_hidden_from_above": 0.94, "widest_opening_from_above_Å": 1.5, "widest_opening_with_one_missing_Å": 4.8, "energy_of_adding_the_first_eV": {"r²SCAN+rVV10": -0.35, "rev-vdW-DF2": 0.07, "optB88-vdW": -0.09, "spread": "0.42 eV (120%)"}, "notes_on_the_results": {"doubts": ["By r²SCAN+rVV10 this form wouldn't be taken up in 100 s at 100 Pa and then stay for a second, between 100 and 300 °C, so the layer may not form.", "At 200 °C, with the inhibitor at 100 Pa and what it gives off at 0.1 Pa, this layer's free energy is about 1.4 eV a cell above that of the clean face, by r²SCAN+rVV10 and a lone molecule's thermal terms. So it would fill only with more of the inhibitor, or less of that gas."]}}, "SiO₂": {"form": "a layer of SiC₅H₁₃O₂ from Si(nPr)(OMe)₃, held by Si–O bonds, in place of some of the face's H (Si(nPr)(OMe)₃ + H* → SiC₅H₁₃O₂* + CH₄O)", "molecules_in_the_cell": 4, "molecules_per_nm2": 2.8, "height_Å": 4.7, "bonds_to_the_face": {"Si–O": {"for_each_molecule": 1.0, "mean_Å": 1.64}}, "hydrogen_bonds": {"the face's O–H to its O": {"for_each_molecule": 0.2, "mean_Å": 1.66}}, "share_of_the_face_hidden_from_above": 0.97, "widest_opening_from_above_Å": 0.7, "widest_opening_with_one_missing_Å": 4.2, "face's_protons_left_in_the_cell": {"O–H": 2}, "energy_of_adding_the_first_eV": {"r²SCAN+rVV10": -0.97, "rev-vdW-DF2": -0.94, "optB88-vdW": -1.12, "HSE06-D3(BJ)": -1.1, "ωB97M-V": -1.0, "spread": "0.18 eV (19%)"}, "loss_by_heat": {"equation": "C₅H₁₃O₂Si* + H* → C₃H₈ + C₂H₆O₂Si*", "doubts": ["The step C₅H₁₃O₂Si* + H* → C₃H₈ + C₂H₆O₂Si* uses up a cell's 2 remaining acidic H, so by itself it can take at most 2 of its 4 molecules, and only thins the layer.", "Some of these results are doubtful; see the notes after them."], "top_eV": {"r²SCAN+rVV10": 2.6, "rev-vdW-DF2": 2.54, "optB88-vdW": 2.65, "HSE06-D3(BJ)": 2.67, "ωB97M-V": 2.79, "spread": "0.25 eV (10%)"}, "reaction_energy_with_the_by_product_in_the_gas_eV": {"r²SCAN+rVV10": -0.63, "rev-vdW-DF2": -0.66, "optB88-vdW": -0.49, "HSE06-D3(BJ)": -0.66, "ωB97M-V": -0.55, "spread": "0.17 eV (27%)"}, "vibrations": "calculated", "log10_rate_per_molecule_per_second": {"r²SCAN+rVV10": [-17.2, -11.5, -7.6], "rev-vdW-DF2": [-16.5, -10.9, -7.1], "optB88-vdW": [-17.7, -11.9, -8.0], "HSE06-D3(BJ)": [-17.9, -12.1, -8.1], "ωB97M-V": [-19.4, -13.3, -9.1], "spread": [2.9, 2.4, 2.0]}, "notes_on_the_results": {"doubts": ["A stretch of its way has no located saddle, and a higher one may lie there.", "The step C₅H₁₃O₃Si* + H* → C₅H₁₄O₃Si uses up a cell's 2 remaining acidic H, so by itself it can take at most 2 of its 4 molecules, and only thins the layer.", "The layer is crowded, in that its weakest molecule gains 0.3 eV less than a lone one in r²SCAN+rVV10. Any one molecule's loss can relieve that, so a fast loss may only thin the layer."]}}, "loss_by_H₂O": {"equation": "C₅H₁₃O₂Si* + H₂O → C₅H₁₄O₃Si + H*", "doubts": ["Some of these results are doubtful; see the notes after them."], "top_eV": {"r²SCAN+rVV10": 0.93, "rev-vdW-DF2": 0.95, "optB88-vdW": 0.96, "HSE06-D3(BJ)": 1.08, "ωB97M-V": 1.05, "spread": "0.15 eV (16%)"}, "reaction_energy_with_the_by_product_in_the_gas_eV": {"r²SCAN+rVV10": 1.01, "rev-vdW-DF2": 0.88, "optB88-vdW": 1.29, "HSE06-D3(BJ)": 1.08, "ωB97M-V": 1.17, "spread": "0.41 eV (41%)"}, "vibrations": "calculated", "log10_rate_per_molecule_per_second": {"r²SCAN+rVV10": [-9.8, -7.7, -6.3], "rev-vdW-DF2": [-10.0, -7.9, -6.5], "optB88-vdW": [-10.1, -8.0, -6.5], "HSE06-D3(BJ)": [-11.5, -9.1, -7.5], "ωB97M-V": [-11.2, -8.8, -7.3], "spread": [1.7, 1.4, 1.2]}, "notes_on_the_results": {"doubts": ["The layer is crowded, in that its weakest molecule gains 0.3 eV less than a lone one in r²SCAN+rVV10. Any one molecule's loss can relieve that, so a fast loss may only thin the layer."]}}, "notes_on_the_results": {"doubts": ["By r²SCAN+rVV10 this form wouldn't be taken up in 100 s at 100 Pa and then stay for a second, between 100 and 300 °C, so the layer may not form."]}}}, "precursor_on_a_full_layer": {"Cu(111)": "It wasn't calculated, since this layer isn't shown to stay at any of these temperatures, by any of the methods.", "SiO₂": {"note": "These take the layer as given, though r²SCAN+rVV10 doesn't show it to stay at 150 or 250 or 350 °C.", "cell": "1.45 nm², with 181 atoms in the slab and its layer, 1×1 k-points and a cutoff of 540 eV", "whole_molecule": {"held_by": "bonding of its Hf to an inhibitor's O", "shortest_distances_Å": {"its Hf to an inhibitor's O": 2.26}, "height_of_its_Hf_above_the_undisturbed_layer's_highest_heavy_atom_Å": 0.4, "bader_charge_of_the_bound_molecule_e": -0.06, "binding_energy_eV": {"r²SCAN+rVV10": -0.94, "rev-vdW-DF2": -0.78, "optB88-vdW": -1.01, "HSE06-D3(BJ)": -0.94, "ωB97M-V": -1.05, "spread": "0.27 eV (29%)"}, "vibrations": "estimated", "desorption": {"log10_prefactor_per_second_at_250_C": 19.0, "log10_rate_constant_per_second": {"r²SCAN+rVV10": [7.6, 9.8, 11.3], "rev-vdW-DF2": [9.6, 11.4, 12.6], "optB88-vdW": [6.9, 9.2, 10.8], "HSE06-D3(BJ)": [7.7, 9.9, 11.4], "ωB97M-V": [6.3, 8.8, 10.4], "spread": [3.3, 2.6, 2.2]}}}, "fastest_reaction_by_r²SCAN+rVV10_at_250_C": {"equation": "O–H* + HfCl₄ → O–HfCl₃* + HCl", "doubts": ["Some of these results are doubtful; see the notes after them."], "sort": "exchange of its Cl with the face's O–H", "lengths_at_its_top_Å": {"O–H, parting": 1.07, "H–Cl, forming": 1.7, "Hf–O, forming": 2.22}, "barrier_eV": {"r²SCAN+rVV10": 0.96, "rev-vdW-DF2": 1.17, "optB88-vdW": 1.14, "HSE06-D3(BJ)": 1.03, "ωB97M-V": 0.85, "spread": "0.32 eV (33%)"}, "top_eV": {"r²SCAN+rVV10": 0.02, "rev-vdW-DF2": 0.4, "optB88-vdW": 0.13, "HSE06-D3(BJ)": 0.09, "ωB97M-V": -0.2, "spread": "0.60 eV"}, "reaction_energy_with_the_by_product_in_the_gas_eV": {"r²SCAN+rVV10": 0.27, "rev-vdW-DF2": 0.54, "optB88-vdW": 0.38, "HSE06-D3(BJ)": 0.27, "ωB97M-V": -0.01, "spread": "0.55 eV (204%)"}, "desorption_barrier_of_the_by_product_eV": {"r²SCAN+rVV10": 0.41, "rev-vdW-DF2": 0.32, "optB88-vdW": 0.44, "HSE06-D3(BJ)": 0.35, "ωB97M-V": 0.37, "spread": "0.12 eV (29%)"}, "vibrations": "calculated and from the clean face and estimated", "log10_prefactor_per_second_at_250_C": 13.1, "notes_on_the_results": {"doubts": ["Its saddle wasn't followed down to the reactants and the products."]}}, "log10_rate_of_the_fastest_reaction_per_site_per_second": {"r²SCAN+rVV10": [-2.4, -2.3, -2.2], "rev-vdW-DF2": [-6.9, -6.0, -5.3], "optB88-vdW": [-3.7, -3.4, -3.2], "HSE06-D3(BJ)": [-3.2, -3.0, -2.8], "ωB97M-V": [0.2, -0.2, -0.5], "spread": [7.1, 5.8, 4.8]}, "other_reactions": [{"equation": "O–[C₅H₁₃O₂Si]* + HfCl₄ → O–HfCl₃* + [C₅H₁₃O₂Si]Cl, where the inhibitor's group is in square brackets", "doubts": ["Some of these results are doubtful; see the notes after them."], "r²SCAN+rVV10": {"top_eV": 1.79, "reaction_energy_with_the_by_product_in_the_gas_eV": -0.13}, "notes_on_the_results": {"doubts": ["In the learned potential its products didn't keep the equation's bonds while they lay together on the surface, so only their energy apart is given.", "Other bonds changed too, or an inhibitor was pushed up, and the energies include that."]}}]}}, "precursor_on_a_layer_with_one_molecule_missing": {"Cu(111)": "It wasn't calculated, since this layer isn't shown to stay at any of these temperatures, by any of the methods.", "SiO₂": {"note": "These take the layer as given, though r²SCAN+rVV10 doesn't show it to stay at 150 or 250 or 350 °C.", "cell": "1.45 nm², with 161 atoms in the slab and its layer, 1×1 k-points and a cutoff of 540 eV", "whole_molecule": {"held_by": "bonding of its Hf to the face's O", "shortest_distances_Å": {"its Hf to the face's O": 2.23}, "height_of_its_Hf_above_the_undisturbed_layer's_highest_heavy_atom_Å": -2.6, "bader_charge_of_the_bound_molecule_e": -0.07, "binding_energy_eV": {"r²SCAN+rVV10": -1.26, "rev-vdW-DF2": -1.04, "optB88-vdW": -1.33, "HSE06-D3(BJ)": -1.35, "ωB97M-V": -1.37, "spread": "0.33 eV (26%)"}, "vibrations": "estimated", "desorption": {"log10_prefactor_per_second_at_250_C": 17.6, "log10_rate_constant_per_second": {"r²SCAN+rVV10": [2.3, 5.3, 7.2], "rev-vdW-DF2": [5.0, 7.5, 9.1], "optB88-vdW": [1.5, 4.6, 6.7], "HSE06-D3(BJ)": [1.3, 4.4, 6.5], "ωB97M-V": [1.0, 4.2, 6.3], "spread": [4.0, 3.3, 2.8]}}}, "fastest_reaction_by_r²SCAN+rVV10_at_250_C": {"equation": "O–H* + HfCl₄ → O–HfCl₃* + HCl", "doubts": ["Some of these results are doubtful; see the notes after them."], "sort": "exchange of its Cl with the face's O–H", "lengths_at_its_top_Å": {"O–H, parting": 1.35, "H–Cl, forming": 1.43, "Hf–O, forming": 2.03}, "barrier_eV": {"r²SCAN+rVV10": 0.46, "rev-vdW-DF2": 0.41, "optB88-vdW": 0.43, "HSE06-D3(BJ)": 0.43, "ωB97M-V": 0.53, "spread": "0.12 eV (26%)"}, "top_eV": {"r²SCAN+rVV10": -0.81, "rev-vdW-DF2": -0.63, "optB88-vdW": -0.9, "HSE06-D3(BJ)": -0.92, "ωB97M-V": -0.84, "spread": "0.29 eV (36%)"}, "reaction_energy_with_the_by_product_in_the_gas_eV": {"r²SCAN+rVV10": -0.79, "rev-vdW-DF2": -0.67, "optB88-vdW": -0.93, "HSE06-D3(BJ)": -0.94, "ωB97M-V": -0.95, "spread": "0.28 eV (35%)"}, "desorption_barrier_of_the_by_product_eV": {"r²SCAN+rVV10": 0.34, "rev-vdW-DF2": 0.3, "optB88-vdW": 0.36, "HSE06-D3(BJ)": 0.34, "ωB97M-V": 0.31, "spread": "0.06 eV (18%)"}, "vibrations": "calculated and from the clean face and estimated", "log10_prefactor_per_second_at_250_C": 13.1, "notes_on_the_results": {"doubts": ["Its saddle wasn't followed down to the reactants and the products."]}}, "log10_rate_of_the_fastest_reaction_per_site_per_second": {"r²SCAN+rVV10": [4.2, 4.1, 4.1], "rev-vdW-DF2": [4.2, 4.1, 4.0], "optB88-vdW": [4.2, 4.1, 4.1], "HSE06-D3(BJ)": [4.2, 4.1, 4.1], "ωB97M-V": [4.2, 4.1, 4.1], "spread": [0.0, 0.0, 0.1]}, "other_reactions": [{"equation": "O–[C₅H₁₃O₂Si]* + HfCl₄ → O–HfCl₃* + [C₅H₁₃O₂Si]Cl, where the inhibitor's group is in square brackets", "doubts": ["Some of these results are doubtful; see the notes after them."], "r²SCAN+rVV10": {"top_eV": 0.8, "reaction_energy_with_the_by_product_in_the_gas_eV": -0.08}, "notes_on_the_results": {"doubts": ["Its saddle wasn't followed down to the reactants and the products."]}}]}}, "comparison": {"about": "These are calculated steps on ideal slabs, and no forecast of whether or where a film grows, even where the methods agree. A rule that we built on such steps called 22 of 50 published cases of selective deposition rightly (44%), where always saying “no selectivity” gets 25. What follows comes from the same states as the rates above. The precursor's uptake is how often an empty site gains it for at least a second. Where the bound molecule stays that long, every collision is assumed to count, less any that a calculated saddle before that state turns back. Otherwise it's the collisions times the chance of its likeliest reaction that leaves its central atom there. It has a range where a product can fall back or carry that atom off, or where the whole molecule, if it ignored its neighbours, would fill most sites but leaves within a second, as the further step that uses that state up takes a second or no time. Where r²SCAN+rVV10 has a by-product leave within that second, its calculated exit is the further step, and gives no range. By our own criterion the inhibitor stays where a lone molecule takes the layer's form within 100 s at 100 Pa, and then can't return to the gas within a second. A form that loses an H to a metal, or an acidic one to a bare metallic nitride's N or a metal's adsorbed O (whose hop to the metal is assumed), stays instead unless it's over 0.2 eV uphill in free energy, with that H adsorbed or gone as H₂ at 0.1 Pa, and always where we lack the H's energy. The layer is then taken to be complete, unless heat removes one of its molecules, or takes one over the top of a scission on a metal (other than a β hydrogen's), within a second, which may only thin it, and the precursor then has no rate. Nor has it where a form that wouldn't last crosses such a top, or loses one of two fragments other than H, sooner than it returns to the gas. Otherwise, where no form stays the surface is taken to be clean, though a few molecules may still break there, and where only another form does, whose layer wasn't calculated, the precursor has no rate. A layer is full by our own cut-off on what a further molecule gains, and a missing molecule's site is as it was before the inhibitor came. Further bonds, cross-links and reactions of a molecule's leftover ligands are left out, and only a few sorts of loss were searched. A form that has given off a by-product is assumed not to return, though on a hydroxylated oxide it might, by taking a neighbouring OH's proton.", "the_inhibitor's_fate": {"Cu(111)": {"r²SCAN+rVV10": ["doesn't stay", "doesn't stay", "doesn't stay"], "rev-vdW-DF2": ["doesn't stay", "doesn't stay", "doesn't stay"], "optB88-vdW": ["doesn't stay", "doesn't stay", "doesn't stay"]}, "SiO₂": {"r²SCAN+rVV10": ["reacts too slowly to stay", "reacts too slowly to stay", "reacts too slowly to stay"], "rev-vdW-DF2": ["reacts too slowly to stay", "reacts too slowly to stay", "reacts too slowly to stay"], "optB88-vdW": ["reacts too slowly to stay", "stays", "stays"], "HSE06-D3(BJ)": ["reacts too slowly to stay", "reacts too slowly to stay", "reacts too slowly to stay"], "ωB97M-V": ["reacts too slowly to stay", "reacts too slowly to stay", "reacts too slowly to stay"]}}, "log10_of_the_precursor's_uptake_on_Cu(111)_over_that_on_SiO₂": {"without the inhibitor": {"r²SCAN+rVV10": ["-3.0 to 0.0", "-5.5 to 0.0", "-7.1 to 0.0"], "rev-vdW-DF2": ["-8.7 to 0.1", "-9.8 to 0.4", "-10.1 to 0.9"], "optB88-vdW": ["-8.1 to 0.0", "-9.6 to 0.0", "-10.5 to 0.0"], "spread": [5.7, 4.3, 3.4]}}, "at_250_C": {"the inhibitor": "By r²SCAN+rVV10, on Cu(111) the inhibitor doesn't stay, and on SiO₂ it reacts too slowly to stay. On SiO₂ the inhibitor would react in about 10^3.2 s, so a longer dose or a slightly lower barrier would leave some of it. By optB88-vdW, on SiO₂ it stays.", "without the inhibitor": "By r²SCAN+rVV10, on Cu(111) the precursor is taken up by reacting (HfCl₄ → HfCl₃* + Cl*), at about 10^-1 s⁻¹, or at about 10^4 s⁻¹ if that product, which can fall back, is used up at once. On SiO₂ the precursor is taken up by reacting (O–H* + HfCl₄ → O–HfCl₃* + HCl), at about 10^4 s⁻¹. Its calculated uptake is left undecided between the two by all 3 methods."}}}